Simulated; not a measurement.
{"formula": "Ca2PaF11", "space_group": "Ibam", "property": "orbital make-up of the electronic states", "method": {"name": "r²SCAN, with Löwdin's projections of the states", "program": "our DFT code", "known_error": "In our tests on 61 crystals, our DFT code and VASP agreed within 0.05 eV on a centre and 1 point on a share nine times in ten, but another choice of orbitals often changes a share by 10 to 60% of itself, and typically moves a centre by 0.1 eV, or by 0.3 for an early metal's d and 0.7 for a metal's p."}, "notes": ["Our DFT code projects the states on free atoms' orbitals, made orthogonal by Löwdin's method, and our own script averages over energy, so counts and shares are approximate.", "A shell's centre is the mean energy of the middle 80% of its filled states, over all its element's atoms, and its marks are the means around their 10% and 90% points. Its count includes its share of the bonds, so a formally empty shell has one too.", "What a shell has below the lowest energy that is counted, as in the 2s bands of N, O and F, is left out, so its count can be short.", "Energies are from the valence-band top, and states are counted down to −12 eV. A shell may have gaps between its marks, so its centre is a mean and needn't be a level. Weight in a distant band can pull a mark far out, and the centre too.", "In reality the 5f states of Pa are much changed by spin–orbit coupling and by correlation, which are left out, so their figures are only a rough guide.", "The shares of the highest filled and the lowest empty state are means over any states that are degenerate with them. Those within 0.3 eV can differ, since a flatter band nearby can outweigh that state.", "The rest of the states lies in shells that aren't named, such as most elements' outer s, or in no orbital, as between the atoms. Most metals' empty p shells aren't projected on, so their neighbours' counts and shares take in part of that weight.", "The empty d shell of Ca is projected on for the shares, and not for the counts.", "The d shells of Ca and Pa are wide enough to take in part of the neighbours' states, so their weight in the filled states can be too high.", "The remaining notes are on the crystal's structure and ground state.", "Few compounds of Pa have been made, so a missing competing phase is likelier than usual.", "DFT overbinds the F₃⁻ ion. In our test of the free ion, F⁻ and F₂ bind by 1.03 eV in CCSD(T), but by 1.76 in r²SCAN and 1.24 in HSE06. So a crystal that holds it can seem more stable than it is, by about that difference for each ion. In our tests on three salts of Br₃⁻ and I₃⁻, which are measured from the solid halogens, r²SCAN and HSE06 differed by under 0.1 eV, against 0.6 to 0.7 for those of F₃⁻.", "Where empty 5f levels set the gap, that in r²SCAN can be far narrower than a hybrid functional's, and we haven't tested it against measurement."], "values": {"filled_shells": {"Pa 6d": {"electrons_per_atom": 1.3, "centre_eV": -2.48, "lower_mark_eV": -2.8, "upper_mark_eV": -1.8}, "Pa 5f": {"electrons_per_atom": 1.2, "centre_eV": -1.55, "lower_mark_eV": -2.2, "upper_mark_eV": -0.9}, "F 2p": {"electrons_per_atom": 5.5, "centre_eV": -1.45, "lower_mark_eV": -3.3, "upper_mark_eV": -0.3}}, "shares_within_0.3_eV_of_the_valence_band_top_percent": {"F 2p": 99, "the rest": 1}, "shares_within_0.3_eV_of_the_conduction_band_bottom_percent": {"F 2p": 96, "Ca 3d": 1, "the rest": 3}, "shares_of_the_highest_filled_state_percent": {"F 2p": 99}, "shares_of_the_lowest_empty_state_percent": {"F 2p": 95, "Ca 3d": 2, "the rest": 3}}, "structure": {"cell": {"a": 8.433, "b": 10.371, "c": 11.049}, "sites": [["Ca", "8j", 0.2082, 0.2839, 0], ["Pa", "4a", 0, 0, 0.25], ["F", "4d", 0.5, 0, 0], ["F", "8j", 0.0593, 0.6564, 0], ["F", "16k", 0.1006, 0.1588, 0.1418], ["F", "16k", 0.1914, 0.0802, 0.3634]], "relaxed_in": "r²SCAN", "starting_structure": "a calculated one from the Alexandria database"}, "ground_state": {"method": "r²SCAN", "program": "our DFT code", "energy_above_hull_meV_per_atom": 50, "magnetic_order": "none"}, "run_times": {"this_property": ["Our DFT code, r²SCAN single point with density of states, 2 runs (28 atoms, 4×4×4 k-mesh, 9×9×9 k-mesh for the density of states): 1.7 to 2.5 min each on 16 vCPUs (Intel Xeon).", "Of these, the runs added for the analysis of the shells (methods run: r²SCAN) used 27 vCPU-minutes.", "Of these, the runs added for the analysis of the band edges (methods run: r²SCAN) used 39 vCPU-minutes.", "A calculation may also rest on runs that weren't added for it."]}}